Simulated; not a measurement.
{"formula": "BaSr2Mg2Ga2", "space_group": "R-3m", "property": "plasma frequency and Fermi velocity", "method": {"name": "r²SCAN", "program": "The DFT code and BoltzTraP2 26.3.1", "known_error": "In our tests on 28 metals, its plasma frequencies missed the measured ones by 13% in the median and were mostly too high, most of all in the magnets Fe and FeSn, at 1.7 and 2.6 times the measured."}, "notes": ["BoltzTraP2 interpolated the bands from 713 irreducible k-points. The sums over the Fermi surface are at 300 K, without spin–orbit coupling. The plasma frequency is Drude's, unscreened. All electrons are taken to have one mean free path λ, which isn't calculated. Correlations that make electrons heavier are left out."], "values": {"plasma_frequency_eV": 1.98, "rms_fermi_velocity_1e5_m_per_s": 3.27, "resistivity_times_mean_free_path_1e-16_ohm_m2": 45.5, "lowest_plasma_frequency_eV": 1.73, "highest_plasma_frequency_eV": 2.1, "resistivity_times_mean_free_path_along_best_axis_1e-16_ohm_m2": 40.7, "resistivity_times_mean_free_path_along_worst_axis_1e-16_ohm_m2": 59.8}, "structure": {"cell": {"a": 4.973, "c": 32.703}, "sites": [["Ba", "3a", 0, 0, 0], ["Sr", "6c", 0, 0, 0.1268], ["Mg", "6c", 0, 0, 0.406], ["Ga", "6c", 0, 0, 0.2558]], "relaxed_in": "r²SCAN", "starting_structure": "a calculated one from the Alexandria database"}, "ground_state": {"method": "r²SCAN", "program": "dft", "energy_above_hull_meV_per_atom": 68, "magnetic_order": "none"}, "notes_on_the_results": {"notes": ["The plasma frequency is 2.10 eV in the ab plane and 1.73 along c, with a root mean square of 1.98. On their own k-mesh, these sums have 0.47 states per eV and atom at the Fermi level.", "The resistivity times λ is 40.7 × 10⁻¹⁶ Ω m² in the ab plane and 59.8 along c, with a harmonic mean of 45.5."]}, "run_times": {"this_property": ["r²SCAN single point with band energies, 2 runs (7 atoms, 242 k-points): 13 s (bands at 48 k-points) and 17 s (bands at 104 k-points) on 4 vCPUs (AMD EPYC).", "r²SCAN single point with band energies, 5 runs (7 atoms, 242 k-points): from 11 s (bands at 256 k-points) to 23 s (bands at 713 k-points) on 16 vCPUs (AMD EPYC), summing to 79 s.", "BoltzTraP2, band interpolation and Boltzmann transport, 4 runs (7 atoms, 6 bands): from 3 s (48 irreducible k-points) to 7 s (713 irreducible k-points) on 4 vCPUs (Intel Xeon), summing to 18 s.", "Together these used 24 vCPU-minutes."]}}